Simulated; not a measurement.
{"formula": "Rb6Sn5I6F10", "space_group": "C2/m", "property": "relaxed structure and formation energy", "method": {"name": "r²SCAN+rVV10", "program": "our DFT code"}, "notes": ["The values with spin–orbit coupling rest on a further run, with no atom moved. All the others leave it out. In our tests on six compounds, our DFT code and VASP differed by 0.01 eV per atom on average in the coupling's effect on the formation energy.", "The hull is built from a list of measured and predicted phases of these elements, in the same method. Most of those were relaxed by a learned potential and then loosely by DFT, which in a few left the potential's cell as it was.", "A label such as Rb1 counts that element's sites, in the structure's order.", "The formation energy is relative to bcc Rb, grey Sn, solid I₂ and F₂ molecules.", "Our list of phases has no other structure of this formula, so none was compared.", "The gap of a halide in r²SCAN+rVV10 is typically 25 to 35% too narrow, by our tests.", "With spin–orbit coupling a gap in r²SCAN+rVV10 is usually too narrow, so it needn't be nearer the real one than the gap without."], "caution": "Some of these results are doubtful; see the notes after them.", "structure": {"cell": {"a": 20.319, "b": 6.372, "c": 12.493, "beta": 108.79}, "sites": [["Rb", "4i", 0.1089, 0, 0.5678], ["Rb", "4i", 0.2404, 0, 0.3624], ["Rb", "4i", 0.3921, 0, 0.1793], ["Sn", "2a", 0, 0, 0], ["Sn", "4i", 0.2592, 0, 0.8528], ["Sn", "4i", 0.3913, 0, 0.6596], ["I", "2b", 0, 0.5, 0], ["I", "2d", 0, 0.5, 0.5], ["I", "4i", 0.0116, 0, 0.2575], ["I", "4i", 0.1609, 0, 0.0422], ["F", "4i", 0.2958, 0, 0.7093], ["F", "8j", 0.1648, 0.2829, 0.4555], ["F", "8j", 0.1908, 0.2194, 0.757]], "relaxed_in": "r²SCAN+rVV10", "before_relaxation": {"source": "a calculated one from the Materials Cloud three-dimensional crystals database, as copied in the data set Massive Atomic Diversity", "space_group": "C2/m", "cell": {"a": 20.697, "b": 6.284, "c": 12.414, "beta": 108.03}, "sites": [["Rb", "4i", 0.1084, 0, 0.5705], ["Rb", "4i", 0.2411, 0, 0.364], ["Rb", "4i", 0.3936, 0, 0.1813], ["Sn", "2a", 0, 0, 0], ["Sn", "4i", 0.2582, 0, 0.858], ["Sn", "4i", 0.3935, 0, 0.6603], ["I", "2b", 0, 0.5, 0], ["I", "2d", 0, 0.5, 0.5], ["I", "4i", 0.0125, 0, 0.2575], ["I", "4i", 0.1573, 0, 0.0389], ["F", "4i", 0.3028, 0, 0.7219], ["F", "8j", 0.1635, 0.2793, 0.4548], ["F", "8j", 0.1919, 0.2231, 0.7582]]}}, "values": {"formation_energy_eV_per_atom": -2.149, "energy_above_hull_meV_per_atom": 0, "cohesive_energy_eV_per_atom": 3.63, "band_gap_eV": 1.81, "gap_is_direct": true, "least_direct_gap_eV": 1.81, "density_g_per_cm3": 4.46, "volume_Å3_per_atom": 28.36, "magnetic_order": "none", "formation_energy_with_spin_orbit_eV_per_atom": -2.139, "band_gap_with_spin_orbit_eV": 1.7, "least_direct_gap_with_spin_orbit_eV": 1.7, "dimensions_of_bonding": 3, "is_polar": false, "nearest_neighbours_Å": {"Sn–F": 2.06, "Rb–F": 2.74, "Sn–I": 3.14}, "neighbours": {"Rb1": "4 F (2 at 2.74 and 2 at 2.79 Å) and 4 I (1 at 3.74, 1 at 3.77 and 2 at 3.82 Å) [1 more F at 3.64 Å]", "Rb2": "8 F (6 at 2.82 to 2.95 and 2 at 3.33 Å) and 1 I at 3.80 Å [1 more I at 4.41 Å]", "Rb3": "2 F at 2.74 Å (81° apart), 6 I at 3.60 to 4.13 Å and 2 Sn at 4.10 and 4.21 Å [1 more I at 4.45 Å]", "Sn1": "6 I (2 at 3.14, 2 at 3.15 and 2 at 3.19 Å) [SnI₆ octahedron, angles 84 to 96°]", "Sn2 and Sn3": "3 F at 2.06 to 2.22 Å and 3 I at 3.42 to 3.72 Å [more I from 4.11 Å]", "I1": "2 Sn at 3.19 Å (180° apart) and 2 Rb at 3.60 Å", "I2": "2 Sn at 3.42 Å (180° apart) and 6 Rb (4 at 3.82 and 2 at 3.90 Å)", "I3": "3 Sn (1 at 3.15 and 2 at 3.72 Å) and 4 Rb (1 at 3.74, 1 at 3.77 and 2 at 3.93 Å)", "I4": "4 Sn (1 at 3.14, 1 at 3.55 and 2 at 3.62 Å) and 3 Rb (1 at 3.80 and 2 at 4.13 Å)", "F1": "2 Sn at 2.15 and 2.22 Å (143° apart) and 2 Rb at 3.33 Å", "F2 and F3": "1 Sn at 2.06 Å and 3 Rb at 2.74 to 2.95 Å"}, "shortest_distances_of_other_pairs_Å": {"Rb–Sn": 3.87}, "lowest_mixture_of_other_formulas": [{"formula": "Rb2SnF6", "space_group": "P-3m1", "share_of_atoms": 0.556, "formation_energy_eV_per_atom": -3.051, "structure_is_from": "the Materials Project"}, {"formula": "RbSnI3", "space_group": "Pnma", "share_of_atoms": 0.247, "formation_energy_eV_per_atom": -1.028, "structure_is_from": "the Materials Project"}, {"formula": "Rb4SnI6", "space_group": "R-3c", "share_of_atoms": 0.136, "formation_energy_eV_per_atom": -1.405, "structure_is_from": "Alexandria"}, {"formula": "Sn", "share_of_atoms": 0.062}], "energy_above_that_mixture_meV_per_atom": -10}, "notes_on_the_results": {"notes": ["DFT reaches this structure both by itself and after a learned potential has taken the relaxation's first steps. No distortion of lower symmetry was looked for, except any that an order of spins or orbitals brings, so the crystal may be unstable against one.", "Through its 6 I, Sn1 shares corners with 12 Sn (Sn–I–Sn 98 to 180°). Through its 3 I and 3 F, Sn2 shares edges with 2 Sn, and corners with 6 Sn (Sn–F/I–Sn 112 to 143°). Through its 3 I and 3 F, Sn3 shares corners with 6 Sn (Sn–F/I–Sn 98 to 180°). That count leaves out Rb.", "No moments survive from a start with parallel spins.", "The band gap is direct, at the zone-boundary point k = (0.5, 0.5, 0). Here k is in the reciprocal axes of the conventional cell.", "Its band edges weren't searched for again with spin–orbit coupling, so its gap with that may be too wide."], "on_the_method": {"known_error": "On compounds with a large volume per atom in our tests, it missed measured formation enthalpies by 0.06 eV per atom and volumes by 1.7% on average. Its competing phases and elements may have used any of our builds. Put on one zero, their energies agreed within 0.13 meV per atom in nine of ten, but about one magnetic run in fifty ended in another state."}}, "run_times": {"relaxation_and_ground_state": ["The learned potential PET-MAD, first guess at the structure, which DFT may not use (27 atoms): 14 s on 4 vCPUs (AMD EPYC).", "Our DFT code, r²SCAN+rVV10 single point, 3 runs (27 atoms): from 13 s (16 k-points, spin-polarised) to 20 s (60 k-points) on 16 vCPUs (AMD EPYC), summing to 53 s.", "Our DFT code, r²SCAN+rVV10 single point (27 atoms, 9 k-points): 19 s on 4 vCPUs (AMD EPYC).", "Our DFT code, r²SCAN+rVV10 relaxation, 2 runs (27 atoms): 18 s (12 k-points, 6 steps) and 19 s (16 k-points, 7 steps) on 16 vCPUs (AMD EPYC).", "Our DFT code, r²SCAN+rVV10 single point with band energies, 2 runs (27 atoms, 16 k-points): 13 s (bands at 7 k-points) and 28 s (bands at 44 k-points) on 16 vCPUs (AMD EPYC).", "Our DFT code, r²SCAN+rVV10+SOC single point with band energies (27 atoms, 9 k-points, bands at 11 k-points): 32 s on 16 vCPUs (AMD EPYC).", "Together these used 46 vCPU-minutes."]}}